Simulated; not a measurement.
{"formula": "K2BrCl8", "space_group": "P-1", "property": "band gap", "method": {"name": "HSE06, without phonons or spin–orbit coupling", "program": "dft", "known_error": "We have no test on such magnets, and in our tests on 44 magnetic insulators of 3d metals HSE06 missed the measured gap by 0.7 eV on average."}, "notes": ["Whether the gap is direct is judged in the zone of the magnetic cell, which is twice as large as the crystal's primitive cell and folds its bands.", "The remaining notes are on the crystal's structure and ground state.", "DFT overbinds the Cl₃⁻ ion. In our test of the free ion, Cl⁻ and Cl₂ bind by 1.07 eV in CCSD(T), but by 1.50 in r²SCAN and 1.29 in HSE06. So a crystal that holds it can seem more stable than it is, by about that difference for each ion. In our tests on three salts of Br₃⁻ and I₃⁻, which are measured from the solid halogens, r²SCAN and HSE06 differed by under 0.1 eV, against 0.6 to 0.7 for those of F₃⁻.", "r²SCAN+rVV10 can choose the wrong magnetic order, or give one to a crystal that really has none."], "caution": "The crystal's structure or ground state is in some doubt; see the notes after the results.", "structure": {"cell": {"a": 4.867, "b": 7.755, "c": 8.712, "alpha": 81.84, "beta": 96.24, "gamma": 83.79}, "sites": [["K", "2i", 0.2235, 0.7449, 0.6185], ["Br", "1a", 0, 0, 0], ["Cl", "2i", -0.0545, 0.6492, 0.2923], ["Cl", "2i", 0.3392, 0.1387, 0.6029], ["Cl", "2i", 0.2112, 0.4506, 0.197], ["Cl", "2i", 0.3708, 0.798, 0.9663]], "relaxed_in": "r²SCAN+rVV10", "starting_structure": "a calculated one from the Alexandria database"}, "values": {"band_gap_eV": 0.91, "gap_type": "indirect, but nearly direct", "least_direct_gap_eV": 0.93, "sizes_of_the_largest_moments_within_atomic_spheres_μB": {"Br": 0.24, "Cl": 0.16}}, "ground_state": {"method": "r²SCAN+rVV10", "program": "dft", "energy_above_hull_meV_per_atom": 95, "band_gap_eV": 0.22, "magnetic_order": "antiferromagnetic", "kind_of_order_is_decided_in_this_method": false}, "notes_on_the_results": {"notes": ["The remaining notes are on the crystal's structure and ground state.", "The crystal's relaxation moved far from the starting structure.", "Started from a learned potential's guess instead, DFT relaxes the crystal into another form, with space group P-1 and 27.86 Å³ per atom, which is 8 meV per atom lower.", "Another structure of this formula, one from Alexandria in space group P-1 too but with its atoms arranged differently, lies 17 meV per atom below the crystal."]}, "run_times": {"this_property": ["HSE06 single point with band energies, 2 runs (22 atoms, 12 k-points, spin-polarised): 23 s (bands at 6 k-points) and 26 s (bands at 7 k-points) on 32 vCPUs (AMD EPYC)."]}}